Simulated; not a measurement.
{"formula": "CsAgAl2Br8", "space_group": "P-3", "property": "effective masses", "method": {"name": "r²SCAN+rVV10 without spin–orbit coupling or phonons, as the bare bands' conductivity masses, averaged over each edge's carriers at 300 K", "program": "The DFT code and BoltzTraP2 26.3.1", "known_error": "We have no test on bands as narrow as its holes', whose masses depend strongly on the functional, and whose real carriers often hop as small polarons, while in our tests the electrons' masses of 12 semiconductors were 8% off HSE06's."}, "notes": ["A carrier's mass is the harmonic mean over directions.", "The distance to the next band is the least at one k-point, among the states within 0.1 eV of the edge.", "The remaining notes are on the crystal's structure and ground state.", "r²SCAN+rVV10 puts Cu's and Ag's filled d levels too high, so such a compound's gap is typically 1 to 2 eV too narrow, and can close."], "values": {"electron_mass_mₑ": 0.38, "electron_masses_by_direction_mₑ": {"in the ab plane": 0.38, "along c": 0.37}, "electron_density_of_states_mass_mₑ": 0.37, "effective_density_of_conduction_states_at_300_K_per_cm3": 5.6e+18, "conduction_bottom_at": "Γ", "distance_to_the_next_conduction_band_eV": 1.41, "hole_mass_mₑ": 4.4, "hole_masses_by_direction_mₑ": {"in the ab plane": 3.5, "along c": 8.9}, "hole_density_of_states_mass_mₑ": 9.4, "effective_density_of_valence_states_at_300_K_per_cm3": 7.3e+20, "valence_top_at": "M", "distance_to_the_next_valence_band_eV": 0.0}, "structure": {"cell": {"a": 6.715, "c": 9.66}, "sites": [["Cs", "1a", 0, 0, 0], ["Ag", "1b", 0, 0, 0.5], ["Al", "2d", "1/3", "2/3", 0.2511], ["Br", "2d", "1/3", "2/3", 0.0123], ["Br", "6g", 0.0009, 0.3427, 0.3245]], "relaxed_in": "r²SCAN+rVV10", "starting_structure": "a calculated one from the Alexandria database"}, "ground_state": {"method": "r²SCAN+rVV10", "program": "dft", "energy_above_hull_meV_per_atom": 0, "magnetic_order": "none"}, "run_times": {"this_property": ["r²SCAN+rVV10 single point with band energies, 5 runs (12 atoms, 24 k-points): from 6 s (bands at 30 k-points) to 22 s (bands at 320 k-points) on 16 vCPUs, summing to 72 s.", "r²SCAN+rVV10 single point with band energies (12 atoms, 24 k-points, bands at 3 k-points): 6 s on 4 vCPUs (AMD EPYC).", "BoltzTraP2, band interpolation and Boltzmann transport (12 atoms, 3 bands, 407 irreducible k-points): 18 s on 4 vCPUs (Intel Xeon).", "Together these used 21 vCPU-minutes."]}}